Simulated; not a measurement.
{"formula": "ScAlO3", "space_group": "Pnma", "property": "Raman spectrum", "method": {"name": "harmonic modes at Γ, from force constants, Born charges and Raman tensors by perturbation theory in r²SCAN, with Placzek's formula for a powder's areas at 532 nm and 300 K, off resonance", "program": "The DFT code, with our own scripts for the modes, their symmetries and their areas", "known_error": "In our tests on 40 insulators, half of 110 measured Raman lines were met within 1.4%, and nine in ten within 7%; the line of largest area was the one that is measured strongest in 8 of 10 crystals (whose spectra we took from memory), and no efficiency was set against a measured one."}, "notes": ["Strongest means of largest area. Widths aren't calculated, and a narrow line may stand taller.", "Only a few kinds of bond are examined in naming a mode's motion, so it may also stretch others.", "The remaining notes are on the crystal's structure and ground state.", "The gap in r²SCAN is typically 20 to 30% too narrow, by our tests."], "caution": "Some of these results are doubtful; see the notes after them.", "structure": {"cell": {"a": 5.223, "b": 7.211, "c": 4.929}, "sites": [["Sc", "4c", 0.0695, 0.25, 0.4784], ["Al", "4a", 0, 0, 0], ["O", "4c", 0.4555, 0.25, 0.6208], ["O", "8d", 0.1947, 0.5617, 0.6915]], "relaxed_in": "r²SCAN", "starting_structure": "a measured one from the Crystallography Open Database"}, "values": {"lines_allowed_by_symmetry": 24, "strongest_line_cm-1": 242, "strongest_line_percent_of_area": 15, "strongest_line_efficiency_1e-9_per_cm_per_sr": 36, "total_efficiency_1e-9_per_cm_per_sr": 250, "lines": [{"frequency_cm-1": 213, "symmetry": "B3g", "area_percent_of_strongest": 23, "kinetic_energy_and_motion": "Sc 78%, O 22%"}, {"frequency_cm-1": 220, "symmetry": "B2g", "area_percent_of_strongest": 9, "kinetic_energy_and_motion": "Sc 91%"}, {"frequency_cm-1": 225, "symmetry": "Ag", "area_percent_of_strongest": 12, "kinetic_energy_and_motion": "Sc 92%"}, {"frequency_cm-1": 234, "symmetry": "B1g", "area_percent_of_strongest": 10, "kinetic_energy_and_motion": "O 57%, Sc 43%"}, {"frequency_cm-1": 242, "symmetry": "Ag", "area_percent_of_strongest": 100, "kinetic_energy_and_motion": "O 52%, Sc 48%"}, {"frequency_cm-1": 318, "symmetry": "B2g", "area_percent_of_strongest": 24, "kinetic_energy_and_motion": "Sc 83%, O 17%"}, {"frequency_cm-1": 326, "symmetry": "B1g", "area_percent_of_strongest": 84, "kinetic_energy_and_motion": "O 75%, Sc 25%"}, {"frequency_cm-1": 353, "symmetry": "Ag", "area_percent_of_strongest": 32, "kinetic_energy_and_motion": "O 51%, Sc 49%"}, {"frequency_cm-1": 385, "symmetry": "B2g", "area_percent_of_strongest": 38, "kinetic_energy_and_motion": "O 82%, Sc 18%"}, {"frequency_cm-1": 386, "symmetry": "Ag", "area_percent_of_strongest": 81, "kinetic_energy_and_motion": "O 95%"}, {"frequency_cm-1": 403, "symmetry": "B3g", "area_percent_of_strongest": 22, "kinetic_energy_and_motion": "O 78%, Sc 22%"}, {"frequency_cm-1": 415, "symmetry": "B1g", "area_percent_of_strongest": 33, "kinetic_energy_and_motion": "O 82%, Sc 18%"}, {"frequency_cm-1": 425, "symmetry": "B2g", "area_percent_of_strongest": 21, "kinetic_energy_and_motion": "O 94%"}, {"frequency_cm-1": 475, "symmetry": "B3g", "area_percent_of_strongest": 9, "kinetic_energy_and_motion": "O 100%; stretches Al–O"}, {"frequency_cm-1": 484, "symmetry": "Ag", "area_percent_of_strongest": 71, "kinetic_energy_and_motion": "O 96%; stretches Al–O"}, {"frequency_cm-1": 493, "symmetry": "B1g", "area_percent_of_strongest": 6, "kinetic_energy_and_motion": "O 99%; stretches Al–O"}, {"frequency_cm-1": 499, "symmetry": "Ag", "area_percent_of_strongest": 22, "kinetic_energy_and_motion": "O 98%"}, {"frequency_cm-1": 556, "symmetry": "B3g", "area_percent_of_strongest": 20, "kinetic_energy_and_motion": "O 100%"}, {"frequency_cm-1": 583, "symmetry": "B2g", "area_percent_of_strongest": 3, "kinetic_energy_and_motion": "O 98%"}, {"frequency_cm-1": 584, "symmetry": "Ag", "area_percent_of_strongest": 63, "kinetic_energy_and_motion": "O 100%"}, {"frequency_cm-1": 625, "symmetry": "B2g", "area_percent_of_strongest": "<1", "kinetic_energy_and_motion": "O 100%"}, {"frequency_cm-1": 691, "symmetry": "B1g", "area_percent_of_strongest": 1, "kinetic_energy_and_motion": "O 88%; stretches Al–O"}, {"frequency_cm-1": 717, "symmetry": "B2g", "area_percent_of_strongest": "<1", "kinetic_energy_and_motion": "O 100%; stretches Al–O"}, {"frequency_cm-1": 728, "symmetry": "B3g", "area_percent_of_strongest": 2, "kinetic_energy_and_motion": "O 100%; stretches Al–O"}], "optical_modes_by_where_symmetry_allows_them": {"Raman": "7Ag + 5B1g + 7B2g + 5B3g", "infrared": "9B1u + 7B2u + 9B3u", "neither Raman nor infrared": "8Au"}, "mean_electronic_permittivity": 4.11}, "ground_state": {"method": "r²SCAN", "program": "dft", "energy_above_hull_meV_per_atom": 15, "magnetic_order": "none"}, "notes_on_the_results": {"notes": ["The line at 326 cm⁻¹ is 84% as strong as the strongest, so a small error could make them change places.", "In the vibration at 242 cm⁻¹, with the largest move of an atom taken as 0.1 Å, the first-order changes of length include −0.01 to +0.02 Å for Al–O (1.88 to 1.91 Å long, and changing most at 1.91) and −0.14 to +0.04 Å for Sc–O (2.06 to 2.31 Å long, and changing most at 2.31).", "A separate calculation of its harmonic spectrum, by frozen waves, found no imaginary mode at its own wavevectors."]}, "run_times": {"this_property": ["r²SCAN DFPT Γ-point phonons, permittivity and Born charges with their ground state (20 atoms, 72 k-points, further k-points of its own for the field's response): 28 s on 16 vCPUs (AMD EPYC).", "r²SCAN DFPT Raman tensors and χ⁽²⁾ with their ground state (20 atoms, 36 k-points, 48-point k-mesh for the density and further k-points of its own for the field's response): 45 s on 16 vCPUs (AMD EPYC).", "Together these used 19 vCPU-minutes."]}}